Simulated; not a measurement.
{"formula": "Rb2Zn3O4", "space_group": "C2/c", "property": "spin–orbit splittings at the band edges", "method": {"name": "r²SCAN with spin–orbit coupling", "program": "dft", "known_error": "In our tests on 11 semiconductors with no atom heavier than tellurium, r²SCAN's split-off energies were typically 5% under the measured ones (in Carrier and Wei, arXiv:cond-mat/0403409), while its gaps are usually too narrow, and its spin splittings have had only one test against measurement (Sakano et al., arXiv:1205.3005)."}, "notes": ["The bands, and so the gap, were made self-consistent with spin–orbit coupling, with no atom moved.", "The crystal has an inversion, which with time reversal keeps every level twofold, so no band's spins are split.", "The remaining notes are on the crystal's structure and ground state.", "The gap of an oxide of Zn, Cd, In or tetravalent Sn in r²SCAN is often half the real one."], "structure": {"cell": {"a": 15.214, "b": 6.491, "c": 5.735, "beta": 101.25}, "sites": [["Rb", "8f", 0.1156, 0.1334, 0.5005], ["Zn", "4e", 0, 0.5162, 0.25], ["Zn", "8f", 0.1948, 0.3855, 0.0888], ["O", "8f", 0.0644, 0.3427, 0.0406], ["O", "8f", 0.2409, 0.3799, 0.7894]], "relaxed_in": "r²SCAN", "starting_structure": "a calculated one from the Materials Project"}, "values": {"r²SCAN_gap_without_the_coupling_eV": 2.03, "r²SCAN_gap_with_the_coupling_eV": 2.03, "valence_top_at": "Γ", "conduction_bottom_at": "Γ", "valence_spin_splitting_meV": 0, "valence_spin_splitting_coefficient_α_eV_Å": 0, "conduction_spin_splitting_meV": 0, "conduction_spin_splitting_coefficient_α_eV_Å": 0}, "ground_state": {"method": "r²SCAN", "program": "dft", "energy_above_hull_meV_per_atom": 0, "magnetic_order": "none"}, "notes_on_the_results": {"notes": ["Without the coupling, the valence edge at Γ has three levels within 72 meV. With it, the second pair of levels there lies 58 meV lower than the first, and the third 77 meV lower. The closest fit to one threefold level has a split-off energy of 20 meV. That doesn't count as a value, since unrelated levels can fit so small an energy by chance.", "Without the coupling, the conduction edge isn't a threefold level that lies clear of the other bands, so it gets no split-off energy."]}, "run_times": {"this_property": ["r²SCAN+SOC single point with band energies (18 atoms, 48 k-points, with a search for the band edges over many further k-points): 20 s on 16 vCPUs (AMD EPYC)."]}}